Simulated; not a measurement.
{"formula": "Li2NpS3", "space_group": "C2/m", "property": "refractive index and optical absorption", "method": {"name": "r²SCAN by independent particles, moved to HSE06's gap, without excitons, local fields, phonons or spin–orbit coupling", "program": "dft", "known_error": "We have no test on magnets, and in our tests on 54 other crystals with direct gaps over 1.2 eV, it missed the refractive index measured below the gap by 3% on average."}, "notes": ["Spin–orbit coupling, which is left out, splits a partly filled f shell, and may change the gap and this spectrum markedly.", "The onsets share the error of HSE06's gap. We have no test on such magnets, and in our tests on four magnetic dioxides of actinides HSE06 missed the measured gap by 0.3 eV on average.", "The remaining notes are on the crystal's structure and ground state.", "A partly filled 5f shell has several states in r²SCAN, and a calculation can end in one that is up to 0.1 eV per atom above the lowest, with another gap and another ranking of the magnetic orders.", "The ground state's moments on neptunium are the spins alone, without the orbital moments that spin–orbit coupling brings. The real moments on neptunium, and their order, may be quite different, or they may vanish.", "r²SCAN puts the filled 5f levels of neptunium too high and the empty ones too low, so the real gap may be much wider than r²SCAN's.", "With spin–orbit coupling a gap in r²SCAN is usually too narrow, so it needn't be nearer the real one than the gap without.", "r²SCAN can choose the wrong magnetic order, or give one to a crystal that really has none."], "caution": "Some of these results are doubtful; see the notes after them.", "values": {"refractive_index_at_long_wavelengths": 2.37, "electronic_permittivity": 5.62, "refractive_index_at_589_nm": 2.54, "refractive_index_at_589_nm_by_polarisation": {"perpendicular to the ab plane": 2.42, "at 24° from b": 2.57, "at 24° from a": 2.61}, "birefringence_at_long_wavelengths": 0.13, "birefringence_at_589_nm": 0.192, "abbe_number": null, "onset_of_direct_absorption_at_1_per_μm_eV": 2.62, "onset_above_band_gap_eV": 0.09, "onset_of_direct_absorption_at_10_per_μm_eV": 3.55, "direct_absorption_at_589_nm_per_μm": 0, "efficiency_of_an_ideal_solar_cell_0.5_μm_thick_by_direct_absorption_percent": 10.4}, "structure": {"cell": {"a": 6.742, "b": 11.657, "c": 6.528, "beta": 110.19}, "sites": [["Li", "2a", 0, 0, 0], ["Li", "2d", 0, 0.5, 0.5], ["Li", "4g", 0, 0.3343, 0], ["Np", "4h", 0, 0.1665, 0.5], ["S", "4i", 0.2412, 0, 0.752], ["S", "8j", 0.2466, 0.1708, 0.2528]], "relaxed_in": "r²SCAN", "starting_structure": "a guess, made by putting other elements into another crystal's structure, and relaxing or resizing it with learned potentials"}, "ground_state": {"method": "r²SCAN", "program": "dft", "energy_above_hull_meV_per_atom": 0, "magnetic_order": "antiferromagnetic"}, "notes_on_the_results": {"notes": ["Every transition is moved up by 1.32 eV, which makes the least direct gap 2.54 eV, as in HSE06. That is also its band gap, to within 0.02 eV.", "The transition across r²SCAN's least direct gap is forbidden or nearly so: its Kane energy 2|p|²/m is under 0.01 eV. No transition at that point up to 3.0 eV higher has a mean Kane energy of 1 eV.", "Some polarisation reaches 1 per μm at 2.57 eV, and at 2.66 eV all of them do, a spread of 0.08 eV. The first polarisation lies at 37° from c and the last at 46° from b, 76° apart.", "Up to 10 eV, the mean ε₂, smoothed by 0.1 eV, has peaks of 5.9 at 6.6 eV and 9.3 at 9.2 eV.", "The mean index rises by 0.2403 from 656 to 486 nm, for an Abbe number of 6.4, which doesn't count, since the crystal absorbs at or near those wavelengths.", "Sunlight (AM1.5G) offers 5.9 mA/cm² above the band gap of 2.53 eV, of which a film 500 nm thick on a mirror, with no reflection at its front, absorbs 5.1. With only the radiative loss of a perfect absorber with that gap, a film's efficiency would be 10.4%. That is as uncertain as the absorption near the edge.", "The shift exceeds the gap that it corrects, so the strength of the absorption near the edge is uncertain. Where that absorption is strong, the index is uncertain too, even at long wavelengths. In a magnet one shift for all transitions is crude, and those within an ion's own shell, which colour many such crystals, are missing. With Np, spin–orbit coupling could lower the edge by anything from almost nothing to about 1.2 eV, and no value from this spectrum is corrected for that. If p, d or f levels of Np form a band edge, spin–orbit coupling mixes them, which can brighten a weak or forbidden transition, though not one that parity forbids, and can shrink the spread between polarisations. r²SCAN misplaces the f levels of Np, so the transitions from or to them are unreliable."]}, "run_times": {"this_property": ["HSE06 single point with band energies, 2 runs (24 atoms, 18 k-points, bands at 7 k-points, spin-polarised): 20 to 38 min each on 16 vCPUs (Intel Xeon).", "PBEsol+U single point, 2 runs (24 atoms, 9 k-points, spin-polarised): 29 to 75 s each on 4 vCPUs (Intel Xeon).", "PBEsol+U single point (24 atoms, 9 k-points, spin-polarised): 43 s on 16 vCPUs (Intel Xeon).", "PBEsol+U search for the lowest filling of the orbitals (24 atoms, 9 k-points, spin-polarised, light settings): 8.3 min on 4 vCPUs (Intel Xeon).", "r²SCAN single point with independent-particle optics, 2 runs (24 atoms, 96 k-points, spin-polarised): 13 min (1 k-point for the optics, 82 empty bands) and 75 min (141 empty bands, k·p interpolation between the k-points) on 16 vCPUs (Intel Xeon).", "Together these used 40 vCPU-hours."]}}